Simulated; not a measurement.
{"formula": "CdC2O2N2H6I2", "space_group": "P-1", "property": "Seebeck coefficient against doping and temperature", "of": {"carriers": "holes"}, "method": {"name": "Boltzmann equation at a constant relaxation time, on HSE06's bands with spin–orbit coupling, as our own script fitted them to its levels and r²SCAN's", "program": "The DFT code and BoltzTraP2 26.3.1", "known_error": "In our only tests with gaps over 1 eV in r²SCAN, on three oxides and TiCoSb, whose gaps reach 2.2 eV, it fell short of all 14 measured coefficients, typically by a third."}, "notes": ["BoltzTraP2 interpolated the bands from 639 k-points that symmetry leaves distinct, and misses further points near the edges by about 1 meV.", "Each mass is that of one parabolic band with as many holes and the same conductivity or Seebeck coefficient.", "While one sign of carrier conducts, the coefficient depends on how the relaxation time changes with energy, and not on its length. The second set of values has scattering in proportion to the density of states, which in doped crystals missed measurements by more, nearly always falling short, and sometimes had the wrong sign.", "The highest power factor is sought among the dopings of 10¹⁷ to 10²¹ per cm³ that give the coefficient the carriers' own sign, and leave the Fermi level within 0.5 eV of the gap.", "Doping only moves the Fermi level in the static crystal's bands, which is crude at 10²¹ per cm³. Phonon drag and polarons are left out, and whether the crystal can be so doped or so heated isn't calculated.", "The remaining notes are on the crystal's structure and ground state.", "The gap in r²SCAN+rVV10 is typically 20 to 30% too narrow, by our tests."], "caution": "Some of these results are doubtful; see the notes after them.", "values": {"net_doping_per_cm3": [1e+18, 1e+19, 1e+20, 1e+21], "seebeck_coefficient_microvolt_per_K": {"300 K": [643, 445, 246, 40], "600 K": [682, 483, 283, 70], "900 K": [701, 502, 302, 92]}, "seebeck_coefficient_with_scattering_by_density_of_states_microvolt_per_K": {"300 K": [657, 460, 266, 65], "600 K": [708, 509, 309, 84], "900 K": [716, 517, 317, 91]}, "seebeck_coefficient_by_axis_microvolt_per_K": {"best conducting": {"300 K": [645, 446, 247, 41], "600 K": [682, 484, 284, 70], "900 K": [700, 502, 302, 91]}, "second": {"300 K": [577, 378, 175, -47], "600 K": [618, 419, 219, 100], "900 K": [704, 506, 314, 230]}, "third": {"300 K": [586, 388, 188, 4], "600 K": [644, 446, 249, 126], "900 K": [738, 540, 348, 229]}}, "conductivity_over_relaxation_time_1e18_per_ohm_m_s": {"300 K": [0.03, 0.3, 3.0, 27], "600 K": [0.028, 0.28, 2.8, 25], "900 K": [0.026, 0.26, 2.6, 23]}, "conductivity_over_relaxation_time_by_axis_1e18_per_ohm_m_s": {"best conducting": {"300 K": [0.088, 0.88, 8.8, 80], "600 K": [0.083, 0.83, 8.3, 75], "900 K": [0.077, 0.77, 7.6, 67]}, "second": {"300 K": [0.0018, 0.018, 0.16, 0.3], "600 K": [0.00096, 0.0095, 0.087, 0.35], "900 K": [0.00074, 0.0074, 0.071, 0.59]}, "third": {"300 K": [0.00021, 0.0021, 0.019, 0.062], "600 K": [0.00013, 0.0013, 0.012, 0.074], "900 K": [0.00012, 0.0012, 0.011, 0.11]}}, "fermi_level_below_the_valence_band_top_eV": {"300 K": [-0.14, -0.08, -0.01, 0.12], "600 K": [-0.32, -0.2, -0.07, 0.12], "900 K": [-0.5, -0.32, -0.14, 0.11]}, "conductivity_mass_in_electron_masses": {"300 K": [0.94, 0.94, 0.95, 1.1], "600 K": [1.0, 1.0, 1.0, 1.1], "900 K": [1.1, 1.1, 1.1, 1.2]}, "seebeck_mass_in_electron_masses": {"300 K": [3.2, 3.2, 3.0, 1.3], "600 K": [2.1, 2.1, 2.1, 1.2], "900 K": [1.7, 1.7, 1.6, 1.1]}, "highest_power_factor_over_relaxation_time_1e10_W_per_m_K2_s": {"300 K": 20, "600 K": 28, "900 K": 32}, "doping_at_that_power_factor_per_cm3": {"300 K": 2e+20, "600 K": 3e+20, "900 K": 4e+20}, "seebeck_coefficient_at_that_power_factor_microvolt_per_K": {"300 K": 182, "600 K": 187, "900 K": 189}, "gap_of_these_bands_eV": 3.92}, "structure": {"cell": {"a": 4.169, "b": 7.424, "c": 8.236, "alpha": 115.99, "beta": 95.72, "gamma": 95.55}, "sites": [["Cd", "1a", 0, 0, 0], ["C", "2i", 0.1669, 0.8, 0.2707], ["O", "2i", 0.0273, 0.9349, 0.2556], ["N", "2i", 0.2216, 0.7854, 0.4244], ["H", "2i", 0.1427, 0.8819, 0.5408], ["H", "2i", 0.2556, 0.6856, 0.1536], ["H", "2i", 0.3272, 0.6688, 0.4252], ["I", "2i", 0.4227, 0.6902, 0.816]], "relaxed_in": "r²SCAN+rVV10", "starting_structure": "a calculated one from the Materials Project"}, "ground_state": {"method": "r²SCAN+rVV10", "program": "dft", "energy_above_hull_meV_per_atom": 87, "magnetic_order": "none"}, "notes_on_the_results": {"notes": ["The bands are r²SCAN's, corrected by a fit to HSE06's own levels at 56 k-points. Near the edges the fit misses a point that is left out of it by about 4 meV, on average.", "The bands have a gap of 3.92 eV, against a gap of 3.35 eV in r²SCAN with spin–orbit coupling.", "Within 0.3 eV of their top, the valence bands have maxima at the zone-boundary point k = (0, 0.5, 0) (one valley). Here k is in the reciprocal axes of the conventional cell. Valleys with a barrier of under 15 meV between them count as one.", "The values without an axis are for grains of all orientations side by side. In so low a symmetry the axes are the conductivity's principal ones, which are found anew at each doping and temperature. It can conduct under 5% as well along the second and along the third as it does at best, so the coefficient there is of little use."]}, "run_times": {"this_property": ["r²SCAN single point (15 atoms, 48 k-points): 12 s on 4 vCPUs (AMD EPYC).", "r²SCAN single point (15 atoms, 200 k-points): 10 s on 16 vCPUs (AMD EPYC).", "r²SCAN single point with band energies, 2 runs (15 atoms, 48 k-points): 6 s (bands at 45 k-points) and 15 s (bands at 175 k-points) on 16 vCPUs (AMD EPYC).", "r²SCAN single point with band energies (15 atoms, 48 k-points, bands at 15 k-points): 11 s on 4 vCPUs (AMD EPYC).", "r²SCAN+SOC single point with band energies, 8 runs (15 atoms, 48 k-points): from 10 s (bands at 10 k-points) to 46 s (bands at 153 k-points) on 16 vCPUs, summing to 3.4 min.", "Gaussian-process model of a hybrid's correction to the bands, 3 runs: 2 s each on 4 vCPUs (Intel Xeon), summing to 6 s.", "HSE06+SOC single point with band energies, 2 runs (15 atoms, 16 k-points, light settings): 66 s (bands at 20 k-points) and 77 s (bands at 26 k-points) on 16 vCPUs (AMD EPYC).", "BoltzTraP2, band interpolation and Boltzmann transport (15 atoms, 6 bands, 639 irreducible k-points): 10 s on 4 vCPUs (Intel Xeon).", "BoltzTraP2, band interpolation and search for valleys (15 atoms, 6 bands, 639 irreducible k-points): 7 s on 4 vCPUs (Intel Xeon).", "Together these used 1.7 vCPU-hours."]}}